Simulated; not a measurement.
{"formula": "Ca2MnAsO6", "space_group": "P2_1/m", "property": "altermagnetism and spin splitting", "method": {"name": "r²SCAN+U (U = 1.7 eV on Mn)", "program": "dft", "known_error": "Its classing of a given order agreed with a second analysis for all 137 antiferromagnets in our tests, so it is as sure as the calculated order and structure."}, "notes": ["The remaining notes are on the crystal's structure and ground state.", "In our tests on oxides, the gap in r²SCAN with a U missed measured ones by 0.5 eV on average, and was about as often too wide as too narrow.", "r²SCAN+U can choose the wrong magnetic order, or give one to a crystal that really has none."], "values": {"is_altermagnet": false, "largest_spin_moment_within_a_sphere_μB": 3.25, "best_other_order_less_best_altermagnet_meV_per_magnetic_atom": -5.0}, "structure": {"cell": {"a": 5.401, "b": 7.392, "c": 5.418, "beta": 93.32}, "sites": [["Ca", "2e", 0.0154, 0.25, 0.5419], ["Ca", "2e", 0.503, 0.25, 0.0399], ["Mn", "2a", 0, 0, 0], ["As", "2d", 0.5, 0, 0.5], ["O", "2e", 0.5876, 0.25, 0.4774], ["O", "2e", 0.9335, 0.25, 0.9768], ["O", "4f", 0.2192, 0.0421, 0.2968], ["O", "4f", 0.3196, 0.0395, 0.7619]], "relaxed_in": "r²SCAN+U (U = 1.7 eV on Mn)", "starting_structure": "a calculated one from the Open Quantum Materials Database"}, "ground_state": {"method": "r²SCAN+U", "program": "dft", "energy_above_hull_meV_per_atom": 95, "magnetic_order": "antiferromagnetic"}, "notes_on_the_results": {"notes": ["In the calculated order, spins are opposed in all of the Mn–Mn pairs at 3.70 Å. The real crystal's pattern can be another.", "It isn't an altermagnet, since a translation takes one spin's atoms to the other's, which makes the two spins' bands the same at every k-point. Of the orders that were searched, the best altermagnet lies 5 meV per Mn higher. That compares the best order of each sort on the structure and k-points of the search's rougher runs, and so leaves out what each gains by relaxing."]}}